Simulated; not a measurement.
{"formula": "LaY4Au5", "space_group": "P4/mmm", "property": "plasma frequency and Fermi velocity", "method": {"name": "r²SCAN", "program": "The DFT code and BoltzTraP2 26.3.1", "known_error": "In our tests on 28 metals, its plasma frequencies missed the measured ones by 13% in the median and were mostly too high, most of all in the magnets Fe and FeSn, at 1.7 and 2.6 times the measured."}, "notes": ["BoltzTraP2 interpolated the bands from 570 irreducible k-points. The sums over the Fermi surface are at 300 K, without spin–orbit coupling. The plasma frequency is Drude's, unscreened. All electrons are taken to have one mean free path λ, which isn't calculated. Correlations that make electrons heavier are left out."], "structure": {"cell": {"a": 3.614, "c": 18.171}, "sites": [["La", "1a", 0, 0, 0], ["Y", "2g", 0, 0, 0.2066], ["Y", "2g", 0, 0, 0.4023], ["Au", "1d", 0.5, 0.5, 0.5], ["Au", "2h", 0.5, 0.5, 0.1152], ["Au", "2h", 0.5, 0.5, 0.3039]], "relaxed_in": "r²SCAN", "starting_structure": "a calculated one from the Alexandria database"}, "values": {"plasma_frequency_eV": 4.76, "rms_fermi_velocity_1e5_m_per_s": 6.01, "resistivity_times_mean_free_path_1e-16_ohm_m2": 13.7, "lowest_plasma_frequency_eV": 3.23, "highest_plasma_frequency_eV": 5.36, "resistivity_times_mean_free_path_along_best_axis_1e-16_ohm_m2": 11.0, "resistivity_times_mean_free_path_along_worst_axis_1e-16_ohm_m2": 26.4}, "ground_state": {"method": "r²SCAN", "program": "dft", "energy_above_hull_meV_per_atom": 47, "magnetic_order": "none"}, "notes_on_the_results": {"notes": ["The plasma frequency is 5.36 eV in the ab plane and 3.23 along c, with a root mean square of 4.76. On their own k-mesh, these sums have 0.57 states per eV and atom at the Fermi level.", "The resistivity times λ is 11.0 × 10⁻¹⁶ Ω m² in the ab plane and 26.4 along c, with a harmonic mean of 13.7."]}, "run_times": {"this_property": ["r²SCAN single point with band energies (10 atoms, 256 k-points, bands at 45 k-points): 23 s on 4 vCPUs (AMD EPYC).", "r²SCAN single point with band energies, 6 runs (10 atoms, 256 k-points): from 8 s (bands at 108 k-points) to 30 s (bands at 320 k-points) on 16 vCPUs (AMD EPYC), summing to 2.1 min.", "BoltzTraP2, band interpolation and Boltzmann transport, 4 runs (10 atoms, 10 bands): from 7 s (45 irreducible k-points) to 9 s (570 irreducible k-points) on 4 vCPUs (AMD EPYC), summing to 32 s.", "Together these used 38 vCPU-minutes."]}}